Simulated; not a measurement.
{"formula": "CaSi3", "space_group": "I4/mmm", "property": "Seebeck coefficient against doping and temperature", "of": {"carriers": "electrons"}, "method": {"name": "Boltzmann equation at a constant relaxation time, on r²SCAN's bands with spin–orbit coupling", "program": "The DFT code and BoltzTraP2 26.3.1", "known_error": "In our tests on six undoped semimetals at 300 K, it had the wrong sign in four, and missed the measured coefficients by 9 to 177 μV/K. In later tests with the DFT code on ScAs and WSi₂, whose bands overlap by over 1 eV, it had the right signs, and missed their small coefficients by up to 7 μV/K. Our only test on a doped crystal whose bands overlap by over 0.1 eV in r²SCAN was Cu₃SbSe₄, which is really a semiconductor, and there it missed measured coefficients by up to 340 μV/K."}, "notes": ["Each mass is that of one parabolic band with as many electrons and the same conductivity or Seebeck coefficient. Those are of the electrons alone, and count the undoped crystal's own among them.", "The values without an axis are for grains of all orientations side by side.", "While one sign of carrier conducts, the coefficient depends on how the relaxation time changes with energy, and not on its length. The second set of values has scattering in proportion to the density of states, which in doped crystals missed measurements by more, nearly always falling short, and sometimes had the wrong sign. Among undoped semimetals it had the measured sign in CoSi, NbP, NbAs, TaAs and ScAs, but on r²SCAN's bands not in Fe₂VAl.", "Doping only moves the Fermi level in the static crystal's bands, which is crude at 10²¹ per cm³. Phonon drag and polarons are left out, and whether the crystal can be so doped or so heated isn't calculated."], "caution": "Some of these results are doubtful; see the notes after them.", "structure": {"cell": {"a": 7.215, "c": 11.397}, "sites": [["Ca", "4d", 0, 0.5, 0.25], ["Ca", "4e", 0, 0, 0.177], ["Si", "8i", 0.3353, 0, 0], ["Si", "16m", 0.188, 0.188, 0.3959]], "relaxed_in": "r²SCAN", "starting_structure": "a calculated one from the Materials Project"}, "values": {"seebeck_coefficient_microvolt_per_K": null}, "ground_state": {"method": "r²SCAN", "program": "dft", "energy_above_hull_meV_per_atom": 163, "magnetic_order": "none"}, "notes_on_the_results": {"notes": ["The interpolation misses further points by about 13 meV and puts a band edge 46 meV beyond every calculated level, which is more than our check allows. So the figures are only a guide, and aren't counted as this crystal's values.", "The undoped crystal's own electrons and holes change the coefficient by 10 μV/K or more up to 10²¹ per cm³ at 300 K, up to 10²¹ at 600 K and up to 10²¹ at 900 K, and the second set's often at heavier doping and lower temperature too. Those values, of which some even have their sign reversed, hang on the overlap, and on giving electrons and holes the same relaxation time. r²SCAN can close a real gap.", "The bands have an overlap of 1.56 eV, against an overlap of 1.54 eV without spin–orbit coupling. A narrow gap or an overlap can change much with the method, and these results with it.", "Within 0.3 eV of their bottom, the conduction bands have minima at the zone-boundary point k = (0.5, 0.5, 0.5) (2 valleys), at a point near k = (0.39, 0.37, 0.01) (4 valleys, 0.14 eV higher) and at a point near k = (0.42, 0.06, 0) (8 valleys, 0.30 eV higher). Here k is in the reciprocal axes of the conventional cell. Valleys with a barrier of under 15 meV between them count as one.", "BoltzTraP2 interpolated the bands from 612 k-points that symmetry leaves distinct, and misses further points in and around the overlap by about 13 meV.", "If the real crystal has a gap, even HSE06 may leave it too narrow or closed, since the structure was relaxed without one, which can move the bonds that set it.", "The undoped values hang on the overlap, and the coefficient above all on the assumption that electrons and holes have the same relaxation time. At 600 and 900 K the two sets disagree even in its sign, so the bands alone don't settle it.", "No doping that was calculated gives the coefficient the carriers' own sign, so they have no power factor."]}, "run_times": {"this_property": ["r²SCAN+SOC single point with band energies, 4 runs (16 atoms, 200 k-points): from 21 s (bands at 18 k-points) to 1.8 min (bands at 257 k-points) on 16 vCPUs (AMD EPYC), summing to 4.1 min.", "BoltzTraP2, band interpolation and Boltzmann transport (16 atoms, 19 bands, 612 irreducible k-points): 17 s on 4 vCPUs (AMD EPYC).", "BoltzTraP2, band interpolation and search for valleys (16 atoms, 19 bands, 612 irreducible k-points): 14 s on 4 vCPUs (AMD EPYC).", "Together these used 68 vCPU-minutes."]}}